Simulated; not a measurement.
{"formula": "TiCo", "space_group": "Pm-3m", "property": "the elastic constants, and the bulk, shear and Young's moduli", "method": {"name": "small strains, starting from the crystal as relaxed in optB86b-vdW", "program": "VASP 6.6.1", "run_in": "optB86b-vdW", "as_run": ["VASP strained the relaxed crystal, in optB86b-vdW."], "in_general": "The cell is strained slightly along each independent direction, its atoms are relaxed, and the elastic constants are read from the stresses, in the ground state's own method and magnetic order. The moduli are Hill's means for a dense polycrystal at 0 K. They say how a perfect crystal gives at first, and nothing of when it yields or breaks. Our DFT code, VASP or ABINIT gives the forces and stresses, and our own scripts fit the constants to them. Outside our DFT code they also relax the atoms, and they correct VASP's stress for its cutoff."}, "notes": ["VASP strained the relaxed crystal, in optB86b-vdW."], "structure": {"cell": {"a": 2.957}, "sites": [["Ti", "1a", 0, 0, 0], ["Co", "1b", 0.5, 0.5, 0.5]], "relaxed_in": "optB86b-vdW", "starting_structure": "a calculated one from the Materials Project"}, "values": {"bulk_modulus_in_GPa": 171, "shear_modulus_in_GPa": 62, "Young's_modulus_in_GPa": 166}, "notes_on_the_results": {"notes": ["Elastic constants in GPa (atoms relaxed under strains of about 2%): C₁₁ = 248, C₁₂ = 133, C₄₄ = 64.8.", "A polycrystal, by Hill's mean: bulk modulus 171 GPa, shear modulus 61.8 GPa, Young's modulus 166 GPa, Poisson's ratio 0.34."]}, "run_times": {"this_calculation": ["The learned potential PET-OMat, finite-difference Hessian to precondition DFT's relaxation, 3 runs (2 atoms): 1 s each on 4 vCPUs (AMD EPYC), summing to 3 s.", "VASP, optB86b-vdW relaxation in a fixed cell for the elastic constants, 3 runs (2 atoms, 28×28×28 k-mesh, spin-polarised, 1 step): 1.8 to 15 min each on 16 vCPUs (AMD EPYC), summing to 27 min.", "Together these used 7.3 vCPU-hours."]}}